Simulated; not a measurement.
{"formula": "Ba2CdS3", "space_group": "Pnma", "property": "refractive index and optical absorption", "method": {"name": "r²SCAN+rVV10 by independent particles, moved to HSE06's gap, without excitons, local fields, phonons or spin–orbit coupling", "program": "dft", "known_error": "In our tests on 54 crystals with direct gaps over 1.2 eV, it missed the refractive index measured below the gap by 3% on average, while Abbe numbers were about a quarter too high, and absorption near the edge was often only half the measured."}, "notes": ["The onsets share the error of HSE06's gap. In our tests on 150 semiconductors to which it gave 1 to 4 eV, HSE06 missed the measured gap by 0.3 eV on average, and was up to about 1 eV too narrow in ionic ones.", "The remaining notes are on the crystal's structure and ground state.", "The gap in r²SCAN+rVV10 is typically 20 to 30% too narrow, by our tests."], "values": {"refractive_index_at_long_wavelengths": 2.24, "electronic_permittivity": 5.03, "refractive_index_at_589_nm": 2.35, "refractive_index_at_589_nm_by_polarisation": {"along a": 2.35, "along b": 2.37, "along c": 2.33}, "birefringence_at_long_wavelengths": 0.031, "birefringence_at_589_nm": 0.038, "abbe_number": 16, "onset_of_direct_absorption_at_1_per_μm_eV": 3.35, "onset_above_band_gap_eV": 0.19, "onset_of_direct_absorption_at_10_per_μm_eV": 3.95, "direct_absorption_at_589_nm_per_μm": 0, "efficiency_of_an_ideal_solar_cell_0.5_μm_thick_by_direct_absorption_percent": 1.9}, "structure": {"cell": {"a": 8.924, "b": 4.345, "c": 17.258}, "sites": [["Ba", "4c", 0.0785, 0.25, 0.2145], ["Ba", "4c", 0.2361, 0.25, 0.9578], ["Cd", "4c", 0.1215, 0.25, 0.6311], ["S", "4c", 0.0149, 0.25, 0.4038], ["S", "4c", 0.1847, 0.25, 0.775], ["S", "4c", 0.3803, 0.25, 0.5722]], "relaxed_in": "r²SCAN+rVV10", "starting_structure": "a measured one from the Crystallography Open Database"}, "ground_state": {"method": "r²SCAN+rVV10", "program": "dft", "energy_above_hull_meV_per_atom": 0, "magnetic_order": "none"}, "notes_on_the_results": {"notes": ["Every transition is moved up by 0.60 eV, which makes the least direct gap 3.16 eV, as in HSE06. That is also its band gap.", "The transition across r²SCAN+rVV10's least direct gap, at Γ, is forbidden or nearly so: its Kane energy 2|p|²/m is under 0.01 eV. The first transition at that point whose mean Kane energy is 1 eV or more lies 0.13 eV higher.", "Some polarisation reaches 1 per μm at 3.29 eV, and at 3.47 eV all of them do, a spread of 0.18 eV. By axis, it is first reached at 3.35 eV along a, 3.47 eV along b and 3.29 eV along c.", "Up to 10 eV, the mean ε₂, smoothed, has a peak of 8.8 at 6.7 eV.", "Sunlight (AM1.5G) offers 1.2 mA/cm² above the band gap of 3.16 eV, of which a film 500 nm thick on a mirror, with no reflection at its front, absorbs 0.7. With only the radiative loss of a perfect absorber with that gap, a film's efficiency would be 1.9%."]}, "run_times": {"this_property": ["HSE06 single point with band energies (24 atoms, 18 k-points, bands at 6 k-points): 48 s on 32 vCPUs (AMD EPYC).", "r²SCAN+rVV10 single point with independent-particle optics, 2 runs (24 atoms, 30 k-points): 29 s (1 k-point for the optics, 91 empty bands) and 7.0 min (159 empty bands) on 16 vCPUs (AMD EPYC).", "Together these used 2.4 vCPU-hours."]}}